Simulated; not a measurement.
{"formula": "Zn2GaF8", "space_group": "P-1", "property": "orbital make-up of the electronic states", "method": {"name": "r²SCAN+rVV10, with Löwdin's projections of the states", "program": "our DFT code", "known_error": "In our tests on 61 crystals, our DFT code and VASP agreed within 0.05 eV on a centre and 1 point on a share nine times in ten, but another choice of orbitals often changes a share by 10 to 60% of itself, and typically moves a centre by 0.1 eV, or by 0.3 for an early metal's d and 0.7 for a metal's p."}, "notes": ["Our DFT code projects the states on free atoms' orbitals, made orthogonal by Löwdin's method, and our own script averages over energy, so counts and shares are approximate.", "A shell's centre is the mean energy of the middle 80% of its filled states, over all its element's atoms, and its marks are the means around their 10% and 90% points. Its count includes its share of the bonds, so a formally empty shell has one too.", "What a shell has below the lowest energy that is counted, as in the 2s bands of N, O and F, is left out, so its count can be short.", "In our tests against measurement (in arXiv:1505.05245 and arXiv:2007.11150), r²SCAN put the d states of Zn and Cd 1.6 to 3.2 eV too high.", "Energies are from the Fermi level, and states are counted down to −12 eV, or −17 for Zn 3d and Ga 4s. A shell may have gaps between its marks, so its centre is a mean and needn't be a level. Weight in a distant band can pull a mark far out, and the centre too.", "Densities of states are of both spins, and are converged to about 5%, except beside narrow peaks and in dips. Those at the Fermi level are averaged over about 0.1 eV, so beside a steep edge they take in its tail.", "The rest of the states lies in shells that aren't named, such as most elements' outer s, or in no orbital, as between the atoms. Most metals' empty p shells aren't projected on, so their neighbours' counts and shares take in part of that weight.", "The remaining notes are on the crystal's structure and ground state.", "Without a U, r²SCAN+rVV10 can turn an insulating oxide or halide with moments into a metal.", "r²SCAN+rVV10 can give a metal moments that are too large, or that the real one lacks, and can choose the wrong order."], "caution": "The crystal's structure or ground state is in some doubt; see the notes after the results.", "values": {"filled_shells": {"Zn 3d": {"electrons_per_atom": 9.8, "centre_eV": -3.89, "lower_mark_eV": -5.3, "upper_mark_eV": -1.3}, "Ga 4s": {"electrons_per_atom": 0.4, "centre_eV": -5.38, "lower_mark_eV": -6.1, "upper_mark_eV": -3.3}, "Ga 4p": {"electrons_per_atom": 0.5, "centre_eV": -3.2, "lower_mark_eV": -4.7, "upper_mark_eV": -1.8}, "F 2p": {"electrons_per_atom": 5.6, "centre_eV": -2.15, "lower_mark_eV": -4.9, "upper_mark_eV": -0.6}}, "states_at_the_fermi_level_per_eV_per_atom": 0.41, "mean_states_per_eV_per_atom_in_ranges_from_the_fermi_level": {"−1.5 to 0 eV": 1.34, "−0.3 to 0 eV": 0.27, "0 to 0.3 eV": 0.3, "0 to 1.5 eV": 0.059}, "shares_at_the_fermi_level_percent": {"F 2p": 69, "Zn 3d": 30, "the rest": 1}, "states_at_the_fermi_level_per_eV_per_atom_of_its_element": {"Zn 3d": 0.68, "Ga 4s": 0.003, "Ga 4p": 0.004, "F 2p": 0.39}}, "structure": {"cell": {"a": 2.99, "b": 4.735, "c": 9.574, "alpha": 99.72, "beta": 90.89, "gamma": 106.35}, "sites": [["Zn", "2i", 0.2761, 0.5217, 0.3532], ["Ga", "1a", 0, 0, 0], ["F", "2i", 0.1162, 0.2489, 0.1769], ["F", "2i", 0.101, 0.2395, 0.6825], ["F", "2i", 0.3578, 0.7062, 0.5679], ["F", "2i", 0.405, 0.7826, 0.0579]], "relaxed_in": "r²SCAN+rVV10", "starting_structure": "a calculated one from the Alexandria database"}, "ground_state": {"method": "r²SCAN+rVV10", "program": "our DFT code", "energy_above_hull_meV_per_atom": 113, "magnetic_order": "ferromagnetic", "kind_of_order_is_decided_in_this_method": false}, "notes_on_the_results": {"notes": ["Within 1.5 eV of the Fermi level the density of states, per eV and atom and averaged over about 0.1 eV, is highest (2.12) at −0.65 eV. It stays above half of that from −1.53 to −0.38 eV, which reaches beyond those 1.5 eV. Within 1.5 eV of the Fermi level it is lowest (0.000) at the upper end of that range.", "The remaining notes are on the crystal's structure and ground state.", "The crystal's relaxation moved far from the starting structure.", "The magnetic order is undecided, since the lowest states are too close to rank with confidence.", "The ground state's Fermi level lies about 0.3 eV below a gap of about 5.5 eV, with 1 hole between them for every 11 atoms."]}, "run_times": {"this_property": ["Our DFT code, r²SCAN+rVV10 single point with density of states (11 atoms, 384 k-points, 2,415-point k-mesh for the density of states, spin-polarised): 99 s on 16 vCPUs (AMD EPYC)."]}}